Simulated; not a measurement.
{"step": "chain-C6* → CCCC* + C2*", "abbreviations": {"chain-C6": "a chain of bare carbon atoms, C6"}, "face": "Al₃Ti(110)", "about": "Part of a survey of atoms and small clusters of C, B, Si and P, some with N or O, which a precursor or co-reactant might leave in the thermal atomic layer deposition of Al3Ti on itself. The slab was cut from the crystal at rev-vdW-DF2's lattice (a = 3.833, c = 8.610 Å), and is 8.1 Å thick, with its lowest 57% of atoms held and Al outermost. In rev-vdW-DF2 it had the lowest surface energy of 23 endings of 9 low-index faces that aren't polar, each in its smallest cell, at chemical potentials midway between those of the film's equilibria with its two neighbouring solids. In rev-vdW-DF2's tests of this slab with Cl, CO and an adatom, a finer k-mesh than the energies' moved an energy of adsorption by up to 0.03 eV (1.9%), a wider cell (where the site was the same) by 0.007 eV (0.5%), and more held layers by 0.07 eV (4.5%), where the percentages are of those energies' mean size.", "method": "Plane-wave PAW DFT in our DFT code. rev-vdW-DF2 made the structures and vibrations, from starts that learned potentials proposed, and r²SCAN+rVV10, optB88-vdW and RPBE are single points on those structures. optB88-vdW is close kin to rev-vdW-DF2, so their agreement shows little, and RPBE has no dispersion, so it binds large fragments too weakly. A star marks what is adsorbed. Each fragment is alone in its cell on a clean face, where a film that grows is crowded and rough. Energies are electronic, with no zero-point energy unless they say so. The slab is Al66Ti18, with its lowest 48 atoms held, in a cell of 1.40 nm² by 22.5 Å, with a dipole correction. Its k-mesh is 2×2 shifted for structures and 3×3 shifted for energies, which are extrapolated from a Gaussian smearing of 0.2 eV. Each energy had a search for lower electronic states. rev-vdW-DF2's also tested for a magnet, and the other methods have spin only where it found one. Wavenumbers are with the slab held still, so by the reduced mass the stretch of a bond to one of its atoms is too low, by up to about half where that atom is much the lighter. Reactants and products are each at their lowest found, and apart, from runs that aren't among those timed here. Atoms count as bonded within 1.22 times the sum of their covalent radii plus 0.1 Å, and hollows of different stacking aren't told apart.", "search": "The learned potential PET-MAD began 18 scans and 40 guesses with the bonds half made, and refined the lowest, which it also tried at 24 other places. Another learned potential climbed from 32 copies of the lowest tops. DFT tried 1 of the lowest paths, and a lower one may exist. Moves between sites and conformers are taken to be faster than the step. One calculator jumped between all these structures, which is the likely cause of any warning on its trajectory's energy.", "known_errors": ["Against 15 barriers of small molecules on Ru, Rh, Ir and NiAl, derived from measurements (three are those of functionals that match molecular beams, one of them RPBE), the mean absolute error was 0.41 eV (46% of the mean size) in rev-vdW-DF2, 0.50 (55%) in r²SCAN+rVV10, 0.35 (39%) in optB88-vdW and 0.16 (18%) in RPBE. On average rev-vdW-DF2 put the 7 from the gas 0.56 eV (77%) too low, the 5 splittings on the surface 0.29 eV (31%) too low and the 3 recombinations 0.28 eV (22%) too high. In rev-vdW-DF2, 29 differences between them of over 0.2 eV (0.87 on average) were 58% off, and 86% had the right sign. So rev-vdW-DF2 missed our pass mark (0.2 eV and 25%, with differences under 50% off and 85% right in sign). RPBE met it. Trends between faces are barely tested. No measured case had a halogen, a precursor or a large ligand, or was on Mo or a silicide.", "No measured case had B, Si, P, a bare cluster or a C–C scission, and the error in an energy of formation grows with each atom.", "A random 162 steps were searched again on PET-MAD alone, about three times as hard and from another seed. In rev-vdW-DF2 its top was over 0.1 eV lower (about 14% of a typical barrier) in 24, and that much higher in 11. Only 10 of the lower ones were converged saddles that lead to the products, and those were at most 0.5 eV lower.", "As a test of the program alone, VASP made r²SCAN+rVV10 single points on the same structures for 1099 steps of smaller fragments without spin. Its barriers differed from our DFT code's by a mean 0.004 eV (0.6% of their mean size), and by at most 0.03."], "outcome": "The top is a saddle that was converged on DFT's forces, with a negative curvature along its mode. DFT relaxations from its two sides gave the structures before and after it. Those could stop at 0.05 eV/Å, so either may be a shelf and no true minimum.", "top_above_the_reactants_eV": {"rev-vdW-DF2": 0.97, "r²SCAN+rVV10": 1.2, "optB88-vdW": 0.94, "RPBE": 1.21, "range": "0.27 eV, 25% of their mean size (0.26 eV without RPBE)"}, "reaction_energy_eV": {"rev-vdW-DF2": 0.32, "r²SCAN+rVV10": 0.6, "optB88-vdW": 0.26, "RPBE": 0.48, "range": "0.34 eV, 82% of their mean size (0.34 eV without RPBE)", "signs": "agree"}, "rates": {"about": "By transition-state theory, at kT/h over the highest in free energy of the top and the two sides, with no tunnelling, diffusion or count of equivalent paths. Where two fragments meet, a constant is per site, and is to be multiplied by both coverages. The adsorbate's atoms vibrate harmonically on a rigid slab, with imaginary modes and those under 50 cm⁻¹ raised to that, which understates the entropy of what is loosely bound.", "°C": [200, 300, 400], "forward": {"rev-vdW-DF2_zero_point_change_to_the_top_eV": -0.05, "rev-vdW-DF2_prefactor_over_the_top_at_300_°C_per_s": "3.2e+12", "log10_rate_constant_per_s": {"rev-vdW-DF2": [2.6, 4.4, 5.6], "r²SCAN+rVV10": [0.3, 2.4, 3.9], "optB88-vdW": [3.0, 4.6, 5.8], "RPBE": [0.1, 2.3, 3.8], "range": [2.9, 2.3, 2.0], "range_without_RPBE": [2.7, 2.2, 1.9]}}, "backward": {"rev-vdW-DF2_zero_point_change_to_the_top_eV": 0.0, "rev-vdW-DF2_prefactor_over_the_top_at_300_°C_per_s": "7.1e+12", "log10_rate_constant_per_s": {"rev-vdW-DF2": [5.8, 7.1, 8.0], "r²SCAN+rVV10": [6.4, 7.5, 8.3], "optB88-vdW": [5.6, 6.9, 7.8], "RPBE": [5.0, 6.4, 7.4], "range": [1.4, 1.1, 0.9], "range_without_RPBE": [0.8, 0.6, 0.5]}}}, "in_rev-vdW-DF2": {"apart": {"chain-C6*": "C to 2 Al and 1 Ti (×4); C to 1 Al and 1 Ti (×2)", "C2*": "C to 2 Al and 1 Ti (×2)", "CCCC*": "C to 2 Al and 1 Ti (×2); C to 1 Al and 1 Ti (×2)"}, "along_the_path": {"before": {"eV_against_the_top_on_the_structures_mesh": -0.87, "parting_C4–C5_Å": 1.41, "bonded": "C to 2 Al and 1 Ti; C to 1 Al and 1 Ti (×3); C to 3 Al; C to 3 Al and 1 Ti"}, "top": {"eV_against_the_top_on_the_structures_mesh": 0.0, "parting_C4–C5_Å": 2.13, "bonded": "C to 2 Al and 1 Ti (×4); C to 1 Al and 1 Ti (×2)"}, "after": {"eV_against_the_top_on_the_structures_mesh": -0.29, "parting_C4–C5_Å": 2.93, "bonded": "C to 2 Al and 1 Ti (×4); C to 1 Al and 1 Ti (×2)"}}, "at_the_top": {"bonds_to_the_slab_Å": {"C1–Al(s)": [1.99, 2.02], "C1–Ti(s)": [2.12], "C2–Al(s)": [1.99], "C2–Ti(s)": [2.26], "C3–Al(s)": [1.99], "C3–Ti(s)": [2.31], "C4–Al(s)": [1.93, 2.14], "C4–Ti(s)": [2.33], "C5–Al(s)": [1.97, 2.12], "C5–Ti(s)": [2.44], "C6–Al(s)": [1.9, 2.41], "C6–Ti(s)": [2.21]}, "own_bonds_Å": {"C1–C2": 1.42, "C2–C3": 1.45, "C3–C4": 1.41, "C5–C6": 1.32}, "bader_charge_e": -6.57, "bader_charges_e": {"C1": -1.59, "C2": -0.75, "C3": -0.74, "C4": -1.26, "C5": -1.08, "C6": -1.15}, "work_function_eV": {"clean": 4.3, "with_it": 4.33}, "d_band_centre_of_the_bonded_atoms_when_clean_eV": 1.23, "largest_move_of_a_slab_atom_Å": 0.52, "wavenumbers_cm-1": "284i 218 290 322 340 388 392 398 432 479 508 570 590 741 1017 1152 1226 1491", "structure_Å": "C1 0.00 0.00 0.23; C2 0.85 -1.03 0.73; C3 2.29 -0.92 0.72; C4 2.93 0.28 0.36; C5 5.05 0.22 0.45; C6 5.45 -1.04 0.41; Ti(s) 1.41 -0.27 -1.32; Al(s) -1.43 -0.31 -1.16; Al(s) 0.03 1.98 0.07; Al(s) -0.01 -2.77 0.26; Al(s) 2.97 -2.70 0.16; Al(s) 4.08 -0.19 -1.39; Al(s) 2.81 2.20 0.15; Ti(s) 6.75 -0.29 -1.22; Al(s) 5.54 2.11 0.15; Al(s) 5.61 -2.92 0.21"}}, "run_times": ["a search for a fragment's poses with the learned potential PET-MAD (90 atoms): 662 s on 16 vCPUs (AMD EPYC).", "a search for a step's saddles with the learned potential PET-MAD (90 atoms): 660 s on 16 vCPUs (Intel Xeon).", "rev-vdW-DF2 search for a saddle and its ends in our DFT code, with the learned potential PET-MAD choosing the steps (90 atoms): 674 s on 16 vCPUs (Intel Xeon).", "rev-vdW-DF2 relaxation of a slab in our DFT code (84 atoms): 22 s on 16 vCPUs (AMD EPYC).", "rev-vdW-DF2 single point on a slab in our DFT code, with a search for lower electronic states, 3 runs (84 to 90 atoms): 23 to 376 s each on 16 vCPUs (AMD EPYC, Intel Xeon).", "r²SCAN+rVV10 single point on a slab in our DFT code, with a search for lower electronic states, 2 runs (84 to 90 atoms): 110 to 436 s each on 16 vCPUs (AMD EPYC, Intel Xeon).", "optB88-vdW single point on a slab in our DFT code, with a search for lower electronic states, 2 runs (84 to 90 atoms): 43 to 79 s each on 16 vCPUs (AMD EPYC, Intel Xeon).", "RPBE single point on a slab in our DFT code, with a search for lower electronic states, 2 runs (84 to 90 atoms): 31 to 41 s each on 16 vCPUs (AMD EPYC, Intel Xeon).", "searches for saddles and their ends with a learned potential, and not DFT (90 atoms): 7 s on one shared H100.", "rev-vdW-DF2 force constants of an adsorbate by finite differences in our DFT code (90 atoms): 332 s on 16 vCPUs (AMD EPYC)."]}